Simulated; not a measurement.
{"formula": "CsGe2SbCl8", "space_group": "P-1", "property": "Mössbauer parameters", "of": {"nucleus": "121Sb"}, "method": {"name": "r²SCAN+rVV10", "program": "dft", "known_error": "In our tests its isomer shifts missed 16 measured ones by 0.5 mm/s on average, and its quadrupole couplings missed 83 measured ones of various elements, three of them Sb's, by 10% in the median."}, "notes": ["The parameters are for atoms at rest. Velocities are for the γ ray of 37.13 keV. The coupling is eQVzz, for the ground level's tabulated quadrupole moment Q of −543 mb (Stone, IAEA, INDC(NDS)-0833, 2021).", "The isomer shift is against InSb, from the density at the nucleus by a straight line that is fitted to the measured shifts of 16 sites. In our tests that line put InSb itself at +0.47 mm/s, and not at zero. How well it ranks similar crystals hasn't been tested.", "Spin–orbit coupling is left out, which can move the gradients at and beside Sb. In our tests it moved some heavy elements' by next to nothing, and Bi's in Bi₂Se₃ by over half.", "The remaining notes are on the crystal's structure and ground state.", "The gap of a halide in r²SCAN+rVV10 is typically 25 to 35% too narrow, by our tests."], "caution": "The crystal's structure or ground state is in some doubt; see the notes after the results.", "values": {"sites": {"Sb": {"isomer_shift_mm_per_s": -10.64, "quadrupole_coupling_mm_per_s": -4.88, "Vzz_1e21_V_per_m2": 11.1, "asymmetry": 0.54, "Vzz_axis": "towards a neighbouring Cl"}}}, "structure": {"cell": {"a": 5.906, "b": 7.255, "c": 9.012, "alpha": 81.61, "beta": 94.65, "gamma": 103.23}, "sites": [["Cs", "1a", 0, 0, 0], ["Ge", "2i", 0.4369, 0.6464, 0.3199], ["Sb", "1b", 0, 0, 0.5], ["Cl", "2i", 0.2021, 0.272, 0.2974], ["Cl", "2i", 0.053, 0.7131, 0.3489], ["Cl", "2i", 0.4124, 0.6975, 0.0678], ["Cl", "2i", 0.376, -0.0036, 0.6812]], "relaxed_in": "r²SCAN+rVV10", "starting_structure": "a calculated one from the Alexandria database"}, "ground_state": {"method": "r²SCAN+rVV10", "program": "dft", "energy_above_hull_meV_per_atom": 69, "magnetic_order": "none"}, "notes_on_the_results": {"notes": ["By Löwdin's projections, Sb's valence shell holds 1.96 s and 1.92 p electrons, of which the p orbital along the axis of Vzz holds 0.60 electrons, and the two across it 0.66 each on average. These counts move charge from anions to cations, so they compare only between sites with like neighbours, and to about 0.03 electron. In our tests an imbalance of under 0.2 electron followed the gradient poorly. In a few test crystals an s electron was worth about −19 mm/s of shift, and a p electron +1.", "The remaining notes are on the crystal's structure and ground state.", "The crystal's relaxation moved far from the starting structure."]}, "run_times": {"this_property": ["r²SCAN+rVV10 single point with electric field gradients (12 atoms, 112 k-points): 18 s on 16 vCPUs (Intel Xeon).", "r²SCAN+rVV10 single point (12 atoms, 112 k-points): 20 s on 16 vCPUs (Intel Xeon).", "Together these used 10 vCPU-minutes."]}}